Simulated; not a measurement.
{"formula": "MoSeS", "space_group": "R3m", "property": "Seebeck coefficient against doping and temperature", "of": {"carriers": "electrons"}, "method": {"name": "Boltzmann equation at a constant relaxation time, on r²SCAN's bands with spin–orbit coupling and without rVV10", "program": "The DFT code and BoltzTraP2 26.3.1", "known_error": "In our tests on 18 doped crystals with gaps under 1 eV in r²SCAN, it missed 76 measured coefficients by 24 μV/K in the median, and nine in ten by under 100."}, "notes": ["BoltzTraP2 interpolated the bands from 353 k-points that symmetry leaves distinct, and misses further points near the edges by about 1 meV.", "Each mass is that of one parabolic band with as many electrons and the same conductivity or Seebeck coefficient. Those are of the electrons alone, and count the undoped crystal's own among them.", "The values without an axis are for grains of all orientations side by side.", "While one sign of carrier conducts, the coefficient depends on how the relaxation time changes with energy, and not on its length. The second set of values has scattering in proportion to the density of states, which in doped crystals missed measurements by more, nearly always falling short, and sometimes had the wrong sign.", "Doping only moves the Fermi level in the static crystal's bands, which is crude at 10²¹ per cm³. Phonon drag and polarons are left out, and whether the crystal can be so doped or so heated isn't calculated."], "caution": "Some of these results are doubtful; see the notes after them.", "structure": {"cell": {"a": 3.241, "c": 19.07}, "sites": [["Mo", "3a", 0, 0, 0], ["Se", "3a", 0, 0, 0.2447], ["S", "3a", 0, 0, 0.4131]], "relaxed_in": "r²SCAN+rVV10", "starting_structure": "a calculated one from the Open Quantum Materials Database"}, "values": {"net_doping_per_cm3": [1e+18, 1e+19, 1e+20, 1e+21], "seebeck_coefficient_microvolt_per_K": {"300 K": [-611, -415, -236, -94], "600 K": [-728, -530, -335, -156], "900 K": [-480, -576, -385, -195]}, "seebeck_coefficient_with_scattering_by_density_of_states_microvolt_per_K": {"300 K": [-495, -300, -130, -55], "600 K": [-629, -433, -244, -97], "900 K": [156, -469, -309, -135]}, "seebeck_coefficient_by_axis_microvolt_per_K": {"a": {"300 K": [-622, -426, -246, -96], "600 K": [-732, -534, -338, -154], "900 K": [-464, -575, -383, -191]}, "c": {"300 K": [-592, -396, -216, -89], "600 K": [-719, -521, -328, -159], "900 K": [-518, -580, -389, -204]}}, "conductivity_over_relaxation_time_1e18_per_ohm_m_s": {"300 K": [0.041, 0.41, 4.0, 35], "600 K": [0.035, 0.35, 3.5, 32], "900 K": [0.048, 0.31, 3.0, 28]}, "conductivity_over_relaxation_time_by_axis_1e18_per_ohm_m_s": {"a": {"300 K": [0.039, 0.39, 3.9, 38], "600 K": [0.037, 0.37, 3.6, 34], "900 K": [0.051, 0.32, 3.2, 30]}, "c": {"300 K": [0.043, 0.43, 4.1, 30], "600 K": [0.033, 0.33, 3.2, 28], "900 K": [0.043, 0.28, 2.8, 26]}}, "undoped_seebeck_coefficient_microvolt_per_K": {"600 K": -116, "900 K": -64}, "undoped_seebeck_coefficient_with_scattering_by_density_of_states_microvolt_per_K": {"600 K": 590, "900 K": 445}, "undoped_seebeck_coefficient_by_axis_microvolt_per_K": {"a": {"600 K": -85, "900 K": -39}, "c": {"600 K": -193, "900 K": -126}}, "undoped_conductivity_over_relaxation_time_1e18_per_ohm_m_s": {"600 K": 0.00095, "900 K": 0.038}, "undoped_conductivity_over_relaxation_time_by_axis_1e18_per_ohm_m_s": {"a": {"600 K": 0.001, "900 K": 0.041}, "c": {"600 K": 0.00082, "900 K": 0.032}}, "undoped_carriers_of_each_sign_per_cm3": {"600 K": 1.4e+16, "900 K": 6e+17}, "fermi_level_above_the_conduction_band_bottom_eV": {"300 K": [-0.11, -0.04, 0.02, 0.13], "600 K": [-0.29, -0.17, -0.05, 0.1], "900 K": [-0.48, -0.32, -0.14, 0.06]}, "conductivity_mass_in_electron_masses": {"300 K": [0.69, 0.69, 0.71, 0.79], "600 K": [0.8, 0.8, 0.81, 0.88], "900 K": [0.92, 0.92, 0.93, 0.99]}, "seebeck_mass_in_electron_masses": {"300 K": [2.5, 2.5, 2.8, 3.4], "600 K": [3.1, 3.1, 3.1, 3.2], "900 K": [3.1, 3.1, 3.1, 3.1]}, "highest_power_factor_over_relaxation_time_1e10_W_per_m_K2_s": {"300 K": 34, "600 K": 78, "900 K": 110}, "doping_at_that_power_factor_per_cm3": {"300 K": 6e+20, "600 K": 1e+21, "900 K": 1e+21}, "seebeck_coefficient_at_that_power_factor_microvolt_per_K": {"300 K": -125, "600 K": -156, "900 K": -195}, "gap_of_these_bands_eV": 0.94}, "ground_state": {"method": "r²SCAN+rVV10", "program": "dft", "energy_above_hull_meV_per_atom": 7, "magnetic_order": "none"}, "notes_on_the_results": {"notes": ["The undoped crystal's own electrons and holes change the coefficient by 10 μV/K or more up to 10¹⁸ per cm³ at 900 K, and the second set's often at heavier doping and lower temperature too. Those values hang on the gap, and on giving electrons and holes the same relaxation time. r²SCAN usually makes a gap too narrow. HSE06 gives these bands a gap of 1.34 eV.", "The bands have a gap of 0.94 eV, against a gap of 0.96 eV without spin–orbit coupling.", "Within 0.3 eV of their bottom, the conduction bands have minima at a point near k = (0.19, 0.18, 0.01) (6 valleys, with one spin), at a point near k = (0.18, 0.18, 0) (6 valleys, with one spin, 0.03 eV higher), at a point near k = (0.33, 0.33, 0) (2 valleys, with one spin, 0.07 eV higher) and at a point near k = (0.33, 0.33, 0.5) (2 valleys, with one spin, 0.09 eV higher). Here k is in the reciprocal axes of the conventional cell. Valleys with a barrier of under 15 meV between them count as one. Where the coupling parts the spins, a valley that is named for a point may lie beside it.", "The undoped values hang on the gap, and the coefficient above all on the assumption that electrons and holes have the same relaxation time. At 600 and 900 K the two sets disagree even in its sign, so the bands alone don't settle it. At 600 K they hold only for a perfect crystal, since a real one's defects can outnumber so few carriers. At 300 K the gap is too wide for the sums to give them.", "The highest power factor is sought among the dopings of 10¹⁷ to 10²¹ per cm³ that give the coefficient the carriers' own sign, and leave the Fermi level within 0.5 eV of the gap. At 600 and 900 K it is still rising at one of those limits.", "The remaining notes are on the crystal's structure and ground state.", "At its size, the gap in r²SCAN+rVV10 is typically 20 to 40% too narrow, by our tests, and can be under half the real one."]}, "run_times": {"this_property": ["r²SCAN single point, 2 runs (3 atoms): 3 s (196 k-points) and 4 s (722 k-points) on 4 vCPUs (AMD EPYC).", "r²SCAN single point with band energies, 2 runs (3 atoms, 196 k-points): 4 s (bands at 37 k-points) and 6 s (bands at 151 k-points) on 4 vCPUs (AMD EPYC).", "r²SCAN+SOC single point with band energies, 3 runs (3 atoms, 196 k-points): from 11 s (bands at 80 k-points) to 22 s (bands at 198 k-points) on 4 vCPUs (AMD EPYC), summing to 49 s.", "BoltzTraP2, band interpolation and Boltzmann transport (3 atoms, 6 bands, 353 irreducible k-points): 9 s on 4 vCPUs (AMD EPYC).", "BoltzTraP2, band interpolation and search for valleys (3 atoms, 6 bands, 353 irreducible k-points): 7 s on 4 vCPUs (AMD EPYC).", "Together these used 5.5 vCPU-minutes."]}}